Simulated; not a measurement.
{"formula": "LaCrO3", "space_group": "Pm-3m", "property": "surface energy and band edges", "of": {"face": "(2 1 0)", "termination": "half a plane of LaO, with CrO2 at 0.87 Å beneath it as cut"}, "method": {"name": "r²SCAN+U (U = 1 eV on Cr) on a slab, with HSE06 for the band edges that are marked so", "program": "dft", "known_error": "Magnets with a gap are untested, and on ten faces of other crystals ionisation energies were on average 0.8 eV too low in r²SCAN and 0.4 eV off in HSE06, and up to 1.7 and 1.1 too low. No slab in those tests had a U."}, "notes": ["The slab was started in the crystal's magnetic order, and no other was tried at the face.", "The band edges are the crystal's own, and leave out the face's states in the gap.", "The moments are sizes, for each element's outermost atoms, however deep those lie. Each is within a sphere whose radius is about 0.4 of its atom's shortest bond, so a change in that bond at the face changes the value by that alone.", "The cut leaves half of one plane on each side, and a face that ends in a whole plane can have very different values.", "The cut breaks 29.8 La–O (2.74 Å) and 8.9 Cr–O (1.94 Å) bonds per nm², for the two new faces together.", "With a U, the d or f electrons at a face may have several states, and no other was sought.", "The slab is bare and stoichiometric. A learned potential (PET-OMat) chose its cut and starting positions, from which r²SCAN+U relaxed it, with its middle held. A reconstruction may have been missed.", "The remaining notes are on the crystal's structure and ground state.", "A real form can lie above another if it is made at high pressure or temperature. DFT can also misrank two forms, as r²SCAN puts rutile above anatase, and hcp Co above bcc.", "In our tests on oxides, the gap in r²SCAN with a U missed measured ones by 0.5 eV on average, and was about as often too wide as too narrow.", "r²SCAN+U can choose the wrong magnetic order, or give one to a crystal that really has none."], "caution": "Some of these results are doubtful; see the notes after them.", "structure": {"cell": {"a": 3.875}, "sites": [["La", "1a", 0, 0, 0], ["Cr", "1b", 0.5, 0.5, 0.5], ["O", "3c", 0, 0.5, 0.5]], "relaxed_in": "r²SCAN+U (U = 1 eV on Cr)", "starting_structure": "a calculated one from the Materials Project", "slab": {"atoms": 90, "thickness_A": 15.6, "surface_cell": {"a": 7.75, "b": 9.49, "gamma": 114.1}}}, "values": {"surface_energy_J_per_m2": null, "ionisation_energy_eV": 3.52, "electron_affinity_eV": 1.06, "ionisation_energy_hse06_eV": 4.27, "electron_affinity_hse06_eV": 0.79, "gap_at_face_eV": 1.6, "empty_surface_states_below_conduction_bottom_eV": 0.86, "tensile_surface_stress_averaged_over_directions_N_per_m": 0.2, "outer_atoms_move_out_from_slab_middle_A": {"O": -0.4, "La": -0.32}, "moment_within_spheres_of_topmost_atoms_μB": {"Cr": 2.23}, "their_moment_within_spheres_in_the_crystal_μB": {"Cr": 2.31}}, "ground_state": {"method": "r²SCAN+U", "program": "dft", "energy_above_hull_meV_per_atom": 40, "magnetic_order": "antiferromagnetic"}, "notes_on_the_results": {"notes": ["Relaxed in a learned potential, the crystal would itself distort in this face's cell. That may have lowered the surface energy by up to 0.55 J/m², so it isn't given as a value. The slab's free planes may have distorted too, so its other values are less sure.", "The surface stress isn't converged with thickness: a thinner slab gives 0.6 N/m.", "The remaining notes are on the crystal's structure and ground state.", "The crystal lies 40 meV per atom above another structure of this formula, a measured one (COD 2104121) in space group Pnma."]}, "run_times": {"this_property": ["The learned potential PET-OMat, first guess at the structure, which DFT may not use (10 atoms): 8 s on 4 vCPUs (AMD EPYC).", "The learned potential PET-OMat, screening and relaxations of candidate slabs, 3 runs (at most 96 atoms): from 54 s (1 face) to 3.0 min (7 faces) on 16 vCPUs, summing to 5.4 min.", "r²SCAN+U relaxation in a fixed cell, 9 runs (spin-polarised, cell with vacuum): from 29 s (60 atoms, 9 k-points, 5 steps) to 18 min (90 atoms, 25 k-points, 9 steps) on 16 vCPUs, summing to 40 min.", "r²SCAN+U single point, 15 runs (spin-polarised): from 17 s (60 atoms, 4 k-points, cell with vacuum) to 22 min (90 atoms, 49 k-points, cell with vacuum) on 16 vCPUs, summing to 40 min.", "r²SCAN+U single point, 4 runs (10 atoms, spin-polarised): from 7 s (320 k-points) to 16 s (126 k-points) on 4 vCPUs (AMD EPYC), summing to 38 s.", "r²SCAN+U single point with band energies, 3 runs (spin-polarised, cell with vacuum): from 2.0 min (90 atoms, 9 k-points, bands at 17 k-points) to 3.3 min (110 atoms, 8 k-points, bands at 22 k-points) on 16 vCPUs, summing to 8.1 min.", "r²SCAN+U single point with band energies (10 atoms, 4×4×4 k-mesh, bands at 1 k-point, spin-polarised): 4 s on 4 vCPUs (AMD EPYC).", "HSE06 single point (10 atoms, 4×4×4 k-mesh, spin-polarised): 9 s on 16 vCPUs (AMD EPYC).", "HSE06 single point, 4 runs (spin-polarised, cell with vacuum): from 2.5 min (40 atoms, 6 k-points) to 20 min (60 atoms, 9 k-points) on 16 vCPUs (Intel Xeon), summing to 34 min.", "Together these used 34 vCPU-hours.", "These runs were for 4 cuts of its faces together."]}}